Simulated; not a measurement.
{"material": "amorphous Sn₄₄In₃₉Ga₁₇ oxide", "family": "amorphous oxide semiconductors", "design": {"base": "Sn", "second": "Ga", "second_percent": 17, "third": "In", "third_percent": 39, "fourth": null, "fourth_percent": 0}, "nominal_atomic_percent": {"Ga": 6.25, "In": 14.34, "O": 63.24, "Sn": 16.18}, "method": "The learned potential PET-MAD-S 1.6 cooled 6 melts of about 99 atoms (starting temperature 3200 to 4000 K) at 71 to 89 K/ps, with its pressure corrected to DFT's, to 45% of their starting temperature, and then to 300 K in a few ps. r²SCAN+rVV10 then relaxed each glass's atoms and volume at 0 K. Springs kept the hot anions from pairing. So fast a quench leaves more disorder than a real glass has, and the composition may really crystallise or unmix. VASP then calculated the cells in r²SCAN+rVV10 at one k-point, without spin. A cell counts as relaxed if no force is over 0.15 eV/Å. A learned potential proposes how the ions follow a strain or a field, and directions in which it slides are pinned. That can leave one cell's modulus a fifth too high. The moduli are Voigt's averages, an upper bound. Neighbours are counted within 1.32 times the cation's usual distance to its three nearest anions, and their means are over the cations. The mean bond length averages each kind of bond's median. The formation energy is from the elements' crystals and molecules, whose runs had their own cutoff and k-meshes, with no correction. The electrons' responses are plain r²SCAN's. ε∞ is from our DFT code, by perturbation theory on a 3×3×3 mesh, with the cells as VASP had relaxed them. The ions' part of κ is VASP's, with Born charges from a finite field at one k-point. The spectrum is VASP's, of independent electrons on a 3×3×3 mesh, with the empty bands raised by HSE06's shift. Tauc's line is fitted where α is 30,000 to 200,000 per cm, and no gap is given where it ends well below the cells' lowest transitions. The index is at 633 nm, from our DFT code's ε∞, with that spectrum's dispersion.", "check_against_measurements": {"summary": "Against measurements on dense films and bulk glasses of oxides and oxynitrides, this method's mean error, and its root-mean-square error in a change, were: density 1% low and 5% (45 cases); Young's modulus 18% low and 21% (29 cases); index 1% high and 3% (34 cases); dielectric constant κ 3% low and 37% (76 cases); Tauc gap 13% low and 23% (31 cases, and 1 with no value). Over amorphous materials of all sorts, they were 1% high and 2% for 50 bond lengths, and 1% high and 13% for 53 coordination numbers. No formation energy or thermal conductivity was compared. Those cases had ε∞ from VASP's finite field at one k-point, so the index and κ with our DFT code's ε∞ haven't been compared with measurements.", "properties": {"density": {"bar": "met", "least_change_taken_as_resolved": "12%"}, "Young's modulus": {"bar": "missed, with an error in a change of 21% (23% among films), against a bar of 11% and 64% for predicting no change", "least_change_taken_as_resolved": "26%"}, "refractive index": {"bar": "missed, with an error in a change of 4.1% among films, against a bar of 3.5% and 19% for predicting no change", "least_change_taken_as_resolved": "7%"}, "dielectric constant κ": {"bar": "missed, with an error in a change of 37% (45% among films), against a bar of 15% and 90% for predicting no change", "least_change_taken_as_resolved": "57%"}, "mean bond length": {"bar": "missed, with an error in a change of 2.7% among films, against a bar of 2% and 22% for predicting no change", "least_change_taken_as_resolved": "4%"}, "mean coordination number": {"bar": "missed, with an error in a change of 13% (15% among films), against a bar of 10% and 69% for predicting no change", "least_change_taken_as_resolved": "17%"}}}, "density_g_per_cm3": {"mean": 6.444, "standard_error": 0.059, "cells": 6}, "youngs_modulus_gpa": {"mean": 119.187, "standard_error": 2.836, "cells": 6}, "refractive_index": {"mean": 2.101, "standard_error": 0.015, "cells": 4}, "static_dielectric_constant": {"mean": 13.824, "standard_error": 0.799, "cells": 4}, "mean_coordination": {"mean": 5.546, "standard_error": 0.048, "cells": 6}, "mean_bond_length_angstrom": {"mean": 2.078, "standard_error": 0.002, "cells": 6}, "formation_energy_ev_per_atom": {"mean": -1.809, "standard_error": 0.004, "cells": 6}, "reuss_lower_bound_on_youngs_modulus_gpa": 111.5, "neighbours": {"Ga": {"O": {"number": 4.514, "median_distance_angstrom": 1.883}}, "In": {"O": {"number": 5.765, "median_distance_angstrom": 2.166}}, "O": {"Ga": {"number": 0.445, "median_distance_angstrom": 1.883}, "In": {"number": 1.307, "median_distance_angstrom": 2.166}, "Sn": {"number": 1.472, "median_distance_angstrom": 2.06}}, "Sn": {"O": {"number": 5.75, "median_distance_angstrom": 2.06}}}, "notes_on_the_results": {"remarks": ["HSE06's highest filled and lowest empty levels at Γ, which may be a defect's, lie 2.39, 2.45, 2.23, 2.23 eV apart in the cells. It puts the six levels on each side of the gap 1.11 eV further apart, on average, than r²SCAN does.", "No Tauc gap is given, since the fitted line ends below the cells' lowest transitions.", "The cells' own indices are 2.098, 2.083, 2.080, 2.143, and those cells' mean density is 6.381 g/cm³."]}, "run_times": ["melt and quench on the learned potential PET-MAD-S 1.6, 6 runs (98 to 103 atoms): 2,195 to 6,760 s each on 16 vCPUs (AMD EPYC, Intel Xeon).", "r²SCAN response to a field in our DFT code, 4 runs (98 to 103 atoms): 27 to 32 s each on one H100."]}